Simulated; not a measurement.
{"formula": "BaCu4S3", "space_group": "Cmcm", "property": "doping limits", "method": {"name": "r²SCAN supercells of the charged native defects, at one k-point, corrected for their size, and set against HSE06's band edges", "program": "VASP 6.6.1, with our DFT code for the band edges and the permittivity, and pydefect 0.10.1 for the correction", "known_error": "Where two crystals' limits differed by 0.75 eV or more, the one with the lower value had reached the higher measured carrier density in 26 of 26 p-type pairs, mostly against three oxides, and 36 of 47 n-type ones, and in wide gaps the limits can be too hopeful by 0.7 eV or more."}, "notes": ["A limit is the Fermi level at which the first of these native defects costs nothing, and says nothing of whether a dopant dissolves or is shallow.", "The remaining notes are on the crystal's structure and ground state.", "r²SCAN puts Cu's and Ag's filled d levels too high, so such a compound's gap is typically 0.6 to 1.1 eV too narrow, and can close."], "caution": "Some of these results are doubtful; see the notes after them.", "structure": {"cell": {"a": 3.93, "b": 14.476, "c": 10.099}, "sites": [["Ba", "4c", 0, 0.2544, 0.25], ["Cu", "8f", 0, 0.092, 0.5218], ["Cu", "8f", 0, 0.5026, 0.1267], ["S", "4c", 0, 0.9422, 0.25], ["S", "8f", 0, 0.3504, 0.5513]], "relaxed_in": "r²SCAN", "starting_structure": "a measured one from the Crystallography Open Database"}, "values": {"host_band_gap_eV": 0.88, "p_type_limit_above_valence_band_eV": -0.68, "n_type_limit_below_conduction_band_eV": 0.57, "growth_for_these_limits": "the best for each doping"}, "ground_state": {"method": "r²SCAN", "program": "our DFT code", "energy_above_hull_meV_per_atom": 9, "magnetic_order": "none"}, "notes_on_the_results": {"notes": ["The perfect crystal gains by a distortion that a defect or a carrier set off in another calculation, so it is probably unstable at 0 K, and these numbers are for the undistorted form.", "The limits are from vacancies of Ba, Cu and S; interstitial Ba, Cu and S; the antisites S on Ba, S on Cu, Ba on S, Ba on Cu, Cu on S and Cu on Ba. Net charges are in brackets, with any spin. With its electrons paired, each is taken at its usual charges, or, if it has none, at growing charges of both signs, up to one that is too great for it, and beyond 4 only as far as its ions' full charges lead. Unpaired electrons are tried where one of those states has a level for them. A listed state needn't be the defect's stable one anywhere in the gap, and at a high charge may include carriers that the host traps beside it. The supercell has 80 atoms, and its images lie 10.1 Å apart. There, at one mean-value k-point, away from Γ, VASP relaxed 71 defect structures with PBEsol, and then, with r²SCAN, each defect's best at each charge that it held. A relaxation stops, often at its first step in the second functional, once it is predicted to gain under 4 meV more in the first or 8 meV in the second, and that gain is counted. One that runs out of steps may have up to 50 meV left. The size correction (after Kumagai and Oba) uses a static permittivity of 14 to 29 by axis, from our DFT code's perturbation theory with r²SCAN. That functional gives this crystal a direct gap of only 0.46 eV, so the permittivity is a rough one, from a coarse k-mesh that avoids the points of high symmetry.", "Aligned by the mean electrostatic potential, HSE06's valence-band top lies 0.63 eV below r²SCAN's, and its conduction-band bottom 0.08 eV above r²SCAN's, whose gap is 0.18 eV with the supercell's settings. The chemical potentials are bounded by the crystal's competing phases, calculated in our DFT code with r²SCAN at 0 K. Any lower form of its own formula is ignored. These energies put the crystal 9 meV per atom above its competing phases of other formulas, which is within the functional's error, so it is taken as level with them, which narrows the chemical potentials' range or fixes them.", "p-type limit: −0.68 eV, counted from the valence-band top into the gap, and so inside the band. Only with the Fermi level there would interstitial Cu (+) cost nothing. This is with chemical potentials, counted from the elements at 0 K, of −4.38 eV for Ba, 0.00 eV for Cu and −0.67 eV for S, in equilibrium with elemental Cu, solid BaCu₃S₃ from Alexandria and solid Cu₃S₂ (structure by analogy).", "In that growth, with the Fermi level at the valence-band top, the formation energies, in the order in which the donors would pin it, are 0.68 eV for interstitial Cu (+), 1.42 eV for the S vacancy (2+), 0.77 eV for Cu on S (+), 3.53 eV for Ba on S (4+), 1.58 eV for Ba on Cu (+), 1.83 eV for the S vacancy (+, spin 1/2), 3.92 eV for Ba on S (2+) and 3.93 eV for interstitial Ba (2+). Interstitial Cu (+) has 3 S at 2.19 to 2.57 Å and 2 Cu at 2.43 Å.", "n-type limit: 0.57 eV, counted from the conduction-band bottom into the gap. With the Fermi level there, the Cu vacancy (−) costs nothing. This is with chemical potentials, counted from the elements at 0 K, of −4.09 eV for Ba, 0.00 eV for Cu and −0.76 eV for S, in equilibrium with elemental Cu, solid BaCu₃S₃ from Alexandria and solid BaS from the Materials Project.", "In that growth, with the Fermi level at the conduction-band bottom, the formation energies, in the order in which the acceptors would pin it, are −0.57 eV for the Cu vacancy (−), −0.23 eV for the Ba vacancy (2−), 0.09 eV for Cu on Ba (−), 1.04 eV for S on Ba (2−), 2.32 eV for interstitial S (2−), 4.16 eV for Cu on S (3−), 1.39 eV for Cu on S (−), 3.51 eV for Cu on S (2−, spin 1/2) and 2.28 eV for interstitial S (−, spin 1/2). Where a defect costs more at a greater charge, by these energies it never takes that charge with the Fermi level in the gap. For S on Ba (4−), Ba on S (2−) and Ba on S (4−) there is only a rough estimate from PBEsol, by which each would pin the Fermi level later. Around the Cu vacancy (−), its 3 nearest S (at first 2.26 to 2.36 Å away) move about 0.05 Å inwards, and its 3 nearest Cu (at first 2.62 to 2.70 Å away) move by up to 0.2 Å outwards and 0.5 Å inwards.", "S on Ba (2+), S on Ba (+), S on Cu (3+), S on Cu (+), S on Cu (2+), Cu on S (3+) and Cu on S (2+) are left out, since each doesn't hold that charge here, and takes electrons from the valence band or from distant atoms. The S vacancy (2−) and the S vacancy (−) are left out, since each doesn't hold that charge here, and gives electrons to the conduction band or to distant atoms. Whether a defect holds a charge was tested only in PBEsol or r²SCAN, so a state that is left out might be held with the Fermi level between r²SCAN's band edge and HSE06's. The p-type limit lies beyond r²SCAN's own band edge, so such a state could pin the Fermi level sooner. A hole or an electron in a wide orbital that is made of a band's own states is taken to move with that band's edge from r²SCAN to HSE06. The formation energies above include that change, which is 0.16 eV for Cu on S (3−) and 0.08 eV for Cu on S (2−, spin 1/2)."]}, "run_times": {"this_property": ["Our DFT code, r²SCAN single point (16 atoms, 48 k-points): 18 s on 4 vCPUs (AMD EPYC).", "Our DFT code, HSE06 single point with band energies (16 atoms, 81 k-points, bands at 1 k-point): 3.9 min on 16 vCPUs (AMD EPYC).", "Our DFT code, HSE06 single point (16 atoms, 81 k-points): 3.2 min on 16 vCPUs (AMD EPYC).", "Our DFT code, r²SCAN single point with band energies (16 atoms, 81 k-points, bands at 4 k-points): 20 s on 4 vCPUs (AMD EPYC).", "Our DFT code, r²SCAN DFPT permittivity and Born charges with their ground state (16 atoms, 48 k-points): 6.2 min on 16 vCPUs (AMD EPYC).", "Our DFT code, r²SCAN DFPT Γ-point phonons with their ground state (16 atoms, 48 k-points): 50 min on 16 vCPUs (AMD EPYC).", "pydefect, finite-size charge corrections, 88 runs: 2 to 4 s each on 4 vCPUs, summing to 3.8 min.", "Its runs, timed or not, include those on the perfect crystal, and any on an element, but not those behind its hull of competing phases."]}}